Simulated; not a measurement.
{"solid": "Ir4Si5", "about": "A crystal that was tested as a rival to conductors in their atomic layer deposition. It may be unstable, or no solid at these temperatures. It was relaxed from a database's structure, with no shaking. No other forms were searched, so this needn't be the lowest or the usual one.", "method": "Plane-wave PAW DFT, with no Hubbard U or spin–orbit coupling. rev-vdW-DF2 made the structures, and the other functionals are single points on those. Each energy had a search for lower electronic states, and is extrapolated to no smearing. optB88-vdW is close kin to rev-vdW-DF2, so their agreement shows little, and RPBE has no dispersion, which leaves layered and molecular crystals strained or unbound. Every functional's thermal terms come from rev-vdW-DF2's harmonic phonons (by phonopy), at a fixed volume, with no electronic, magnetic or configurational entropy. Melting, sublimation and other changes of phase are ignored.", "lab_check": "Against 26 measured enthalpies of formation of silicides and aluminides, the mean absolute error was 0.032 eV an atom (5.9% of the mean size) in rev-vdW-DF2, 0.046 (8.6%) in r²SCAN+rVV10, 0.049 (9.1%) in optB88-vdW and 0.026 (4.8%) in RPBE. In rev-vdW-DF2, 226 differences between them of over 0.1 eV an atom (0.29 on average) were 15% off, and 100% had the right sign. So rev-vdW-DF2 met our pass mark (0.07 eV an atom and 15%, with differences under 50% off and 85% right in sign). Other solids weren't checked.", "formation_in_eV_an_atom": {"from": "solid Ir and solid Si", "static_energy": {"rev-vdW-DF2": -0.625, "r²SCAN+rVV10": -0.705, "optB88-vdW": -0.581, "RPBE": -0.65}, "agreement_on_that": "The methods agree on the sign, and range over 0.12 eV an atom, or 19% of their mean.", "enthalpy_at_298_K": {"rev-vdW-DF2": -0.626, "r²SCAN+rVV10": -0.705, "optB88-vdW": -0.582, "RPBE": -0.65}, "free_energy_at_200_°C": {"rev-vdW-DF2": -0.625, "r²SCAN+rVV10": -0.704, "optB88-vdW": -0.58, "RPBE": -0.649}, "free_energy_at_300_°C": {"rev-vdW-DF2": -0.625, "r²SCAN+rVV10": -0.704, "optB88-vdW": -0.58, "RPBE": -0.649}, "free_energy_at_400_°C": {"rev-vdW-DF2": -0.624, "r²SCAN+rVV10": -0.704, "optB88-vdW": -0.58, "RPBE": -0.649}}, "in_rev-vdW-DF2": {"space_group": "P2_1/m (11)", "volume_in_Å³_an_atom": 14.68, "shortest_distances_in_Å": {"Ir–Ir": 2.863, "Ir–Si": 2.309, "Si–Si": 2.617}, "structure": {"cell": {"a_Å": 5.922, "b_Å": 3.645, "c_Å": 12.433, "alpha": 90.0, "beta": 100.127, "gamma": 90.0}, "fractional_positions": "Si 0.6459 0.2500 0.6362; Si 0.3541 0.7500 0.3638; Si 0.8898 0.2500 0.4250; Si 0.1102 0.7500 0.5750; Si 0.4681 0.2500 0.2251; Si 0.5319 0.7500 0.7749; Si 0.9725 0.7500 0.1415; Si 0.0275 0.2500 0.8585; Si 0.4956 0.2500 0.9220; Si 0.5044 0.7500 0.0780; Ir 0.2170 0.2500 0.0487; Ir 0.7830 0.7500 0.9513; Ir 0.1028 0.2500 0.2732; Ir 0.8972 0.7500 0.7268; Ir 0.3000 0.2500 0.5007; Ir 0.7000 0.7500 0.4993; Ir 0.2944 0.2500 0.7305; Ir 0.7056 0.7500 0.2695"}, "phonons": {"atoms_in_the_supercell": 72, "highest_in_cm⁻¹_with_no_LO–TO_splitting": 490, "zero_point_energy_in_eV_an_atom": 0.045, "entropy_at_298_K_in_J/K_a_mole_of_formula_units": 241.9}}, "run_times": ["rev-vdW-DF2 relaxation of a crystal (18 atoms): 17 s on 16 vCPUs (AMD EPYC).", "rev-vdW-DF2 single point, with a search for lower electronic states (18 atoms): 37 s on 16 vCPUs (AMD EPYC).", "r²SCAN+rVV10 single point, with a search for lower electronic states (18 atoms): 49 s on 16 vCPUs (AMD EPYC).", "optB88-vdW single point, with a search for lower electronic states (18 atoms): 39 s on 16 vCPUs (AMD EPYC).", "RPBE single point, with a search for lower electronic states (18 atoms): 22 s on 16 vCPUs (AMD EPYC).", "rev-vdW-DF2 forces for phonopy's finite displacements, in the DFT code (72 atoms): 544 s on 16 vCPUs (AMD EPYC)."]}